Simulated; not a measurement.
{"formula": "Sm3SbO7", "space_group": "Cmcm", "property": "phonon spectrum", "method": {"name": "harmonic phonons by finite displacements in r²SCAN", "program": "Our DFT code for the forces and phonopy 4.13 for the interpolation, with our own scripts for the force constants and sums", "known_error": "In our tests of r²SCAN on insulators without moments, the highest optical frequency at Γ, without any longitudinal shift, was typically 1.3% from the measured one (91 crystals) and the entropy at 298 K 1.2% (62), with nine in ten within about 6 and 4%, but one soft polar mode was 30% too low."}, "notes": ["The force constants are from frozen waves at 6 distinct wavevectors, on a superlattice that is at least 13 Å across.", "The LO–TO splitting is from Born charges and ε∞ found by perturbation theory in our DFT code with r²SCAN.", "The sums over the modes are given whether or not the crystal survives to each temperature, and leave out anharmonicity and thermal expansion.", "The sums also lack the part of the 4f electrons that are held in the core.", "An instability between the calculated wavevectors could be missed, as could a weak one to a uniform strain.", "The Debye temperature is that of a Debye spectrum with the same mean frequency, and can lie far from the usual one, which rests on the sound waves.", "The dispersion's lines are in the reciprocal axes of the conventional cell, and run from Γ up to the wave that doubles the primitive cell. A point with * is interpolated, which is least sure for the lowest branches, and can make a real mode imaginary. At ζ = 0 the longitudinal modes have their shift for that direction.", "Wavevectors q are in the reciprocal axes of the conventional cell. After ≡ comes the shortest equivalent one.", "Our tests of these vibrations against measurement had no crystal with a partly filled 4f shell in the core.", "The values leave out spin–orbit coupling.", "The remaining notes are on the crystal's structure and ground state.", "Sm is calculated as trivalent, with its 4f electrons held in the core, so their moment and levels are left out. Its PAW file is pslibrary's, regenerated with an added f projector that was set by agreement with VASP.", "Sm's empty 4f level may really lie below the conduction band, and narrow the gap.", "The gap in r²SCAN is usually too narrow, unless a real 4f level lies inside it.", "The ground state's values with spin–orbit coupling are our DFT code's without it, plus the changes that VASP finds in r²SCAN, since our DFT code can't add it with our PAW files that hold 4f electrons in the core."], "values": {"has_imaginary_modes": false, "highest_frequency_cm-1": 757, "optical_frequencies_at_gamma_cm-1": [32, 32, 91, 94, 95, 100, 124, 126, 131, 134, 135, 150, 158, 163, 166, 175, 177, 180, 181, 188, 194, 223, 242, 244, 259, 267, 285, 286, 294, 302, 326, 330, 338, 338, 347, 353, 356, 358, 372, 380, 381, 382, 399, 414, 439, 453, 456, 458, 464, 495, 501, 525, 537, 577, 582, 599, 620, 629, 645, 656, 694, 702, 757], "frequencies_at_zone_boundary_cm-1": {"q = (1, 0, 0) ≡ (0, 1, 0)": [24, 52, 58, 84, 93, 96, 98, 101, 102, 112, 118, 128, 132, 133, 137, 141, 150, 162, 172, 176, 180, 188, 195, 202, 227, 241, 245, 278, 278, 286, 292, 296, 302, 309, 334, 339, 349, 352, 363, 368, 369, 370, 381, 390, 397, 406, 407, 426, 430, 446, 480, 501, 502, 504, 540, 541, 544, 579, 599, 603, 652, 691, 697, 699, 706, 751], "q = (0, 0, 1/2)": [33, 33, 74, 74, 76, 76, 109, 109, 120, 120, 124, 124, 127, 127, 155, 155, 161, 161, 175, 175, 179, 179, 208, 208, 211, 211, 261, 261, 261, 261, 302, 302, 338, 338, 343, 343, 345, 345, 362, 362, 363, 363, 392, 392, 398, 398, 427, 427, 455, 455, 498, 498, 504, 504, 517, 517, 614, 614, 619, 619, 641, 641, 647, 647, 749, 749], "q = (1, 0, 1/2) ≡ (0, 1, 1/2)": [35, 35, 90, 90, 98, 98, 103, 103, 106, 106, 124, 124, 140, 140, 143, 143, 143, 143, 182, 182, 196, 196, 204, 204, 219, 219, 254, 254, 271, 271, 295, 295, 322, 322, 334, 334, 337, 337, 357, 357, 382, 382, 397, 397, 405, 405, 417, 417, 425, 425, 489, 489, 514, 514, 519, 519, 579, 579, 619, 619, 650, 650, 677, 677, 748, 748], "q = (1/2, 1/2, 0)": [52, 54, 65, 74, 77, 78, 91, 113, 116, 116, 117, 128, 129, 135, 138, 142, 155, 159, 160, 168, 180, 200, 201, 201, 217, 251, 252, 269, 284, 285, 296, 298, 300, 310, 312, 335, 344, 358, 359, 367, 372, 373, 375, 386, 400, 416, 424, 427, 430, 448, 477, 499, 507, 518, 540, 548, 561, 584, 590, 632, 642, 647, 697, 704, 708, 754], "q = (1/2, 1/2, 1/2)": [58, 58, 78, 78, 94, 94, 98, 98, 106, 106, 127, 127, 138, 138, 149, 149, 157, 157, 173, 173, 191, 191, 200, 200, 207, 207, 264, 264, 275, 275, 300, 300, 315, 315, 334, 334, 337, 337, 365, 365, 377, 377, 396, 396, 399, 399, 420, 420, 432, 432, 495, 495, 511, 511, 528, 528, 591, 591, 627, 627, 634, 634, 674, 674, 747, 747]}, "dispersion_cm-1": {"(ζ, 0, 0)": {"ζ = 0": [0, 0, 0, 32, 66, 91, 94, 95, 100, 124, 126, 134, 135, 137, 150, 158, 166, 175, 177, 181, 181, 188, 194, 201, 223, 242, 244, 259, 267, 286, 286, 294, 301, 326, 330, 338, 338, 353, 356, 358, 363, 373, 380, 381, 399, 414, 439, 442, 453, 458, 464, 495, 501, 506, 537, 558, 577, 582, 599, 620, 629, 656, 694, 700, 702, 757], "ζ = 1/2*": [54, 59, 69, 70, 71, 84, 92, 108, 111, 114, 119, 122, 127, 139, 143, 144, 153, 154, 167, 179, 183, 187, 202, 204, 216, 249, 256, 268, 272, 277, 283, 301, 309, 321, 333, 336, 351, 353, 354, 365, 366, 373, 374, 374, 415, 415, 426, 426, 431, 446, 477, 491, 501, 519, 540, 554, 560, 582, 593, 610, 647, 674, 696, 696, 705, 753], "ζ = 1": [24, 52, 58, 84, 93, 96, 98, 101, 102, 112, 118, 128, 132, 133, 137, 141, 150, 162, 172, 176, 180, 188, 195, 202, 227, 241, 245, 278, 278, 286, 292, 296, 302, 309, 334, 339, 349, 352, 363, 368, 369, 370, 381, 390, 397, 406, 407, 426, 430, 446, 480, 501, 502, 504, 540, 541, 544, 579, 599, 603, 652, 691, 697, 699, 706, 751]}, "(0, ζ, 0)": {"ζ = 0": [0, 0, 0, 32, 32, 91, 95, 97, 100, 124, 126, 131, 134, 135, 150, 158, 163, 166, 177, 181, 181, 184, 188, 206, 224, 242, 244, 260, 267, 285, 294, 294, 326, 330, 338, 338, 347, 353, 356, 358, 372, 373, 380, 381, 382, 399, 439, 445, 456, 458, 464, 479, 495, 525, 535, 537, 577, 582, 599, 629, 645, 656, 694, 694, 702, 757], "ζ = 1/2*": [28, 38, 56, 58, 92, 92, 94, 95, 103, 117, 119, 122, 128, 142, 143, 145, 147, 155, 155, 185, 185, 190, 202, 210, 220, 242, 254, 262, 278, 285, 290, 301, 310, 316, 336, 340, 350, 355, 361, 362, 366, 368, 376, 378, 390, 410, 432, 432, 445, 446, 473, 483, 503, 523, 534, 543, 561, 578, 599, 614, 643, 685, 692, 696, 704, 754], "ζ = 1": [24, 52, 58, 84, 93, 96, 98, 101, 102, 112, 118, 128, 132, 133, 137, 141, 150, 162, 172, 176, 180, 188, 195, 202, 227, 241, 245, 278, 278, 286, 292, 296, 302, 309, 334, 339, 349, 352, 363, 368, 369, 370, 381, 390, 397, 406, 407, 426, 430, 446, 480, 501, 502, 504, 540, 541, 544, 579, 599, 603, 652, 691, 697, 699, 706, 751]}, "(0, 0, ζ)": {"ζ = 0": [0, 0, 0, 32, 32, 91, 94, 96, 100, 124, 126, 131, 134, 135, 153, 158, 163, 166, 175, 177, 181, 181, 188, 194, 223, 242, 250, 259, 285, 286, 294, 301, 319, 326, 330, 338, 341, 347, 353, 358, 373, 380, 381, 382, 399, 414, 439, 453, 456, 458, 464, 495, 501, 504, 525, 537, 582, 599, 619, 620, 629, 645, 656, 702, 718, 757], "ζ = 1/4*": [28, 34, 40, 44, 68, 93, 99, 99, 101, 119, 125, 129, 133, 133, 160, 162, 162, 165, 174, 175, 178, 179, 188, 195, 220, 244, 246, 250, 278, 280, 295, 303, 327, 333, 336, 337, 346, 353, 355, 356, 371, 372, 383, 385, 398, 416, 430, 435, 455, 456, 485, 497, 503, 504, 516, 532, 594, 611, 619, 620, 626, 645, 652, 676, 736, 755], "ζ = 1/2": [33, 33, 74, 74, 76, 76, 109, 109, 120, 120, 124, 124, 127, 127, 155, 155, 161, 161, 175, 175, 179, 179, 208, 208, 211, 211, 261, 261, 261, 261, 302, 302, 338, 338, 343, 343, 345, 345, 362, 362, 363, 363, 392, 392, 398, 398, 427, 427, 455, 455, 498, 498, 504, 504, 517, 517, 614, 614, 619, 619, 641, 641, 647, 647, 749, 749]}}, "density_of_states": {"bin_width_cm-1": 40, "percent_of_modes": [1, 5, 10, 11, 8, 4, 6, 6, 8, 9, 7, 2, 6, 3, 3, 3, 4, 2, 3]}, "mean_frequency_cm-1": 326, "mean_frequency_by_element_cm-1": {"Sm": 137, "Sb": 245, "O": 420}, "debye_temperature_of_the_mean_frequency_K": 626, "widest_gap_cm-1": 6, "branch_groups": [{"branches": 50, "range_cm-1": [0, 458], "kinetic_energy_percent": {"O": 53, "Sm": 36, "Sb": 11}}, {"branches": 16, "range_cm-1": [464, 757], "kinetic_energy_percent": {"O": 96}}], "zero_point_energy_meV_per_atom": 60.7, "vibrational_free_energy_meV_per_atom": {"50 K": 60, "100 K": 58, "200 K": 47, "298 K": 29, "600 K": -66, "1000 K": -247}, "vibrational_entropy_J_per_K_mol_atoms": {"50 K": 1.9, "100 K": 6.1, "200 K": 14.7, "298 K": 21.9, "600 K": 37.2, "1000 K": 49.4}, "isochoric_heat_capacity_J_per_K_mol_atoms": {"50 K": 3.7, "100 K": 8.9, "200 K": 16.1, "298 K": 19.8, "600 K": 23.4, "1000 K": 24.3}, "isochoric_specific_heat_at_298_K_J_per_g_K": 0.317, "mean_on_site_force_constant_N_per_m": {"Sm": 214, "Sb": 577, "O": 191}, "rms_displacement_along_one_axis_at_298_K_Å": {"Sm": 0.077, "Sb": 0.051, "O": 0.084}, "rms_displacement_along_one_axis_at_0_K_Å": {"Sm": 0.033, "Sb": 0.028, "O": 0.057}, "rms_displacement_by_axis_at_298_K_Å": {"Sm": {"a": 0.096, "b": 0.067, "c": 0.064}, "Sb": {"a": 0.054, "b": 0.051, "c": 0.049}, "O": {"a": 0.094, "b": 0.083, "c": 0.075}}}, "structure": {"cell": {"a": 7.566, "b": 10.726, "c": 7.614}, "sites": [["Sm", "4a", 0, 0, 0], ["Sm", "8g", 0.2338, 0.2667, 0.25], ["Sb", "4b", 0, 0.5, 0], ["O", "4c", 0, 0.1353, 0.25], ["O", "4c", 0, 0.4362, 0.25], ["O", "4c", 0, 0.8703, 0.25], ["O", "16h", 0.1925, 0.3772, 0.5289]], "relaxed_in": "r²SCAN", "starting_structure": "a calculated one from the Materials Project"}, "ground_state": {"method": "r²SCAN", "program": "our DFT code", "energy_above_hull_meV_per_atom": 0, "magnetic_order_without_4f_moments": "none"}, "notes_on_the_results": {"notes": ["The optical frequencies at Γ are without the shift of the longitudinal modes, which takes none above the highest.", "The zone's boundary is listed only where a wave doubles the cell. The softest mode there has 94% of its kinetic energy on Sm, and moves the atoms mostly along a. Sm moves furthest."]}, "run_times": {"this_property": ["Our DFT code, r²SCAN single point (22 atoms, 4×4×4 k-mesh): 26 s on 4 vCPUs (AMD EPYC).", "Our DFT code, r²SCAN single point, 92 runs: from 13 s (22 atoms, 4×4×4 k-mesh) to 44 s (44 atoms, 32 k-points) on 16 vCPUs (AMD EPYC), summing to 48 min.", "Our DFT code, r²SCAN DFPT permittivity and Born charges with their ground state (22 atoms, 36 k-points, 144-point k-mesh for the field's response in a reduced basis): 2.2 min on 16 vCPUs (AMD EPYC).", "phonopy, phonon spectrum and thermal properties from given force constants (22 atoms): 5 s on 4 vCPUs (AMD EPYC).", "phonopy, phonon density of states from given force constants (22 atoms): 3 s on 4 vCPUs (AMD EPYC).", "phonopy, phonon dispersion from given force constants (22 atoms): 2 s on 4 vCPUs (AMD EPYC).", "Together these used 13 vCPU-hours."]}}